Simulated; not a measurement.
{"formula": "Fr2AmCl8", "space_group": "C2/m", "property": "effective masses", "method": {"name": "r²SCAN+rVV10 without spin–orbit coupling or phonons, as the bare bands' conductivity masses, averaged over each edge's carriers at 300 K", "program": "The DFT code and BoltzTraP2 26.3.1", "known_error": "We have no test on magnets or on bands as narrow as its electrons', whose masses depend strongly on the functional, and whose real carriers often hop as small polarons."}, "notes": ["A carrier's mass is the harmonic mean over directions.", "The distance to the next band is the least at one k-point, among the states within 0.1 eV of the edge.", "The masses are averaged over magnetic domains.", "The moments are held in their order, which a real crystal may have lost at 300 K. Another order, even of nearly the same energy, can halve or double a heavy mass.", "Values are capped at 50 mₑ. A heavier mass is only rough, and the interpolation's noise can make it far too light.", "In reality an actinide's 5f bands are much changed by spin–orbit coupling and by correlation, which are left out, so the figures for any edge that is made of them are only a rough guide.", "The remaining notes are on the crystal's structure and ground state.", "Nearly all the compounds of Am and Fr from which the hull is built are copies of like elements' compounds, so a missing competing phase is likelier than usual.", "A partly filled 5f shell has several states in r²SCAN, and a calculation can end in one that is up to 0.1 eV per atom above the lowest, with another gap and another ranking of the magnetic orders. In our tests against measurement, r²SCAN bound trivalent americium too weakly, by about 0.8 eV for each Am atom, and tetravalent by 0.4. So it can make americium divalent where it really isn't.", "The ground state's moments on americium are the spins alone, without the orbital moments that spin–orbit coupling brings. In trivalent americium, the usual kind, the orbital moment cancels the spin, so americium may really have no moment.", "r²SCAN puts the filled 5f levels of americium too high and the empty ones too low, so the real gap may be much wider than r²SCAN's, as it was by 1.5 to 2 eV in our tests of three dioxides.", "r²SCAN+rVV10 can choose the wrong magnetic order, or give one to a crystal that really has none."], "caution": "Some of these results are doubtful; see the notes after them.", "values": {"electron_mass_mₑ": 28, "electron_masses_by_direction_mₑ": {"at 17° from the normal to the bc plane": 10, "along b": "over 50", "at 17° from c": "over 50"}, "electron_density_of_states_mass_mₑ": 15, "effective_density_of_conduction_states_at_300_K_per_cm3": 1.4e+21, "distance_to_the_next_conduction_band_of_its_spin_eV": 0.0, "hole_mass_mₑ": 2.4, "hole_masses_by_direction_mₑ": {"at 19° from the normal to the bc plane": 0.82, "at 19° from c": "over 50", "along b": "over 50"}, "hole_density_of_states_mass_mₑ": 6.2, "effective_density_of_valence_states_at_300_K_per_cm3": 3.9e+20, "distance_to_the_next_valence_band_of_its_spin_eV": 0.21}, "structure": {"cell": {"a": 13.038, "b": 7.184, "c": 8.965, "beta": 114.42}, "sites": [["Fr", "4i", 0.267, 0, 0.7343], ["Am", "2a", 0, 0, 0], ["Cl", "4i", 0.1721, 0, 0.2962], ["Cl", "4i", 0.4139, 0, 0.4507], ["Cl", "8j", 0.0879, 0.2523, 0.8884]], "relaxed_in": "r²SCAN+rVV10", "starting_structure": "a guess, made by putting other elements into another crystal's structure, with its cell estimated from like compounds, by learned potentials and a fit to DFT's volumes"}, "ground_state": {"method": "r²SCAN+rVV10", "program": "dft", "energy_above_hull_meV_per_atom": 36, "magnetic_order": "antiferromagnetic", "kind_of_order_is_decided_in_this_method": false}, "notes_on_the_results": {"notes": ["Electrons: 10.2 mₑ at 17° from the normal to the bc plane, 180 along b and 270 at 17° from c, with a harmonic mean of 28.1. Their density-of-states mass, with all bands and valleys, is 14.9 mₑ. At the edge's own wavevector, the next band of its spin lies 0.05 eV higher. Among the states within 0.1 eV of the edge, that vertical distance falls to zero.", "Holes: 0.82 mₑ at 19° from the normal to the bc plane, 57 at 19° from c and 77 along b, with a harmonic mean of 2.40. Their density-of-states mass, with all bands and valleys, is 6.24 mₑ. At the edge's own wavevector, the next band of its spin lies 0.36 eV lower. Among the states within 0.1 eV of the edge, that vertical distance falls to about 0.21 eV.", "The gap of these bands, 0.89 eV, is well under HSE06's, 2.08, so their edges may be other states than the real ones, or have other shapes.", "The magnetic cell is twice as large as the crystal's primitive cell. That folds the bands, so the next band can be the same one, brought from another wavevector.", "A check of the slopes at some points suggests that the interpolation makes the electrons about 9% too heavy.", "The remaining notes are on the crystal's structure and ground state.", "The magnetic order is undecided, since the lowest states are too close to rank with confidence. The spins lie 7.2 Å or more apart and hardly couple, so they would be paramagnetic at all but the lowest temperatures.", "The gap depends on the order: in r²SCAN+rVV10 and on the same k-points, another state, with a net moment of 5.0 μB per formula unit, has a gap that is 0.08 eV narrower.", "The search for the band edges with spin–orbit coupling has an SCF of its own, which ended 74 meV per atom below a first run's. So the values with the coupling are the search's."]}, "run_times": {"this_property": ["r²SCAN+rVV10 single point with band energies, 5 runs (22 atoms, 64 k-points, spin-polarised): from 2.3 min (bands at 37 k-points) to 8.5 min (bands at 271 k-points) on 16 vCPUs, summing to 28 min.", "BoltzTraP2, band interpolation and Boltzmann transport (22 atoms, 16 bands, 549 irreducible k-points): 6 s on 4 vCPUs (AMD EPYC).", "Together these used 7.4 vCPU-hours."]}}